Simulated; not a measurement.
{"formula": "LiTaSeS", "space_group": "P6_3mc", "property": "Bader charges", "method": {"name": "r²SCAN, with Bader's analysis of the density", "program": "our DFT code", "known_error": "In our tests on over 100 crystals, our DFT code's and VASP's mean charges of an element differed by 0.01 e in the median, and by about 0.3 e at most, in perchlorates, where our DFT code's match a calculation with all the electrons."}, "notes": ["A Bader charge is not an oxidation state: in a salt it's usually smaller, and in an alloy it also counts how the atoms share the space.", "Our own script averages the atoms' charges, and gives any maximum of the density on a bond between two like atoms of a non-metal or metalloid to those atoms.", "The values leave out spin–orbit coupling."], "structure": {"cell": {"a": 3.42, "c": 13.295}, "sites": [["Li", "2a", 0, 0, 0], ["Ta", "2a", 0, 0, 0.2359], ["Se", "2b", "1/3", "2/3", 0.3631], ["S", "2b", "1/3", "2/3", 0.1198]], "relaxed_in": "r²SCAN", "starting_structure": "a calculated one from the Open Quantum Materials Database"}, "values": {"mean_charges_e": {"Li": 0.89, "Ta": 1.51, "Se": -1.12, "S": -1.29}, "mean_basin_volumes_Å3": {"Li": 3.5, "Ta": 14.2, "Se": 25.9, "S": 23.7}}, "ground_state": {"method": "r²SCAN", "program": "our DFT code", "energy_above_hull_meV_per_atom": 8, "magnetic_order": "none"}, "notes_on_the_results": {"notes": ["The remaining notes are on the crystal's structure and ground state.", "At its size, the gap in r²SCAN is typically 20 to 40% too narrow, by our tests, and can be under half the real one."]}, "run_times": {"this_property": ["Our DFT code, r²SCAN single point with Bader charges (8 atoms, 363 k-points): 7 s on 4 vCPUs (AMD EPYC)."]}}